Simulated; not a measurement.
{"formula": "TaNbVW", "space_group": "F-43m", "property": "orbital make-up of the electronic states", "method": {"name": "r²SCAN, with Löwdin's projections of the states", "program": "our DFT code", "known_error": "In our tests on 61 crystals, our DFT code and VASP agreed within 0.05 eV on a centre and 1 point on a share nine times in ten, but another choice of orbitals often changes a share by 10 to 60% of itself, and typically moves a centre by 0.1 eV, or by 0.3 for an early metal's d and 0.7 for a metal's p."}, "notes": ["Our DFT code projects the states on free atoms' orbitals, made orthogonal by Löwdin's method, and our own script averages over energy, so counts and shares are approximate.", "A shell's centre is the mean energy of the middle 80% of its filled states, over all its element's atoms, and its marks are the means around their 10% and 90% points. Its count includes its share of the bonds, so a formally empty shell has one too.", "Energies are from the Fermi level, and states are counted down to −17 eV. A shell may have gaps between its marks, so its centre is a mean and needn't be a level. Weight in a distant band can pull a mark far out, and the centre too.", "Densities of states are of both spins, and are converged to about 5%, except beside narrow peaks and in dips. Those at the Fermi level are averaged over about 0.1 eV, so beside a steep edge they take in its tail.", "The rest of the states lies in shells that aren't named, such as most elements' outer s, or in no orbital, as between the atoms. Most metals' empty p shells aren't projected on, so their neighbours' counts and shares take in part of that weight.", "These states are calculated without spin–orbit coupling, which would split Ta 5d and W 5d.", "The remaining notes are on the crystal's structure and ground state.", "r²SCAN can give a metal moments that are too large, or that the real one lacks, and can choose the wrong order."], "caution": "The crystal's structure or ground state is in some doubt; see the notes after the results.", "values": {"filled_shells": {"Ta 5d": {"electrons_per_atom": 4.0, "centre_eV": -2.11, "lower_mark_eV": -3.8, "upper_mark_eV": -0.6}, "Nb 4d": {"electrons_per_atom": 4.3, "centre_eV": -2.16, "lower_mark_eV": -4.1, "upper_mark_eV": -0.6}, "V 3d": {"electrons_per_atom": 3.8, "centre_eV": -1.57, "lower_mark_eV": -3.5, "upper_mark_eV": -0.4}, "W 5d": {"electrons_per_atom": 5.1, "centre_eV": -2.06, "lower_mark_eV": -3.8, "upper_mark_eV": -0.6}}, "states_at_the_fermi_level_per_eV_per_atom": 0.84, "mean_states_per_eV_per_atom_in_ranges_from_the_fermi_level": {"−1.5 to 0 eV": 1.22, "−0.3 to 0 eV": 0.77, "0 to 0.3 eV": 0.89, "0 to 1.5 eV": 0.61}, "shares_at_the_fermi_level_percent": {"V 3d": 29, "Nb 4d": 20, "Ta 5d": 20, "W 5d": 14, "the rest": 17}, "states_at_the_fermi_level_per_eV_per_atom_of_its_element": {"Ta 5d": 0.66, "Nb 4d": 0.68, "V 3d": 0.97, "W 5d": 0.46}}, "structure": {"cell": {"a": 6.427}, "sites": [["Ta", "4a", 0, 0, 0], ["Nb", "4b", 0.5, 0.5, 0.5], ["V", "4c", 0.25, 0.25, 0.25], ["W", "4d", 0.75, 0.75, 0.75]], "relaxed_in": "r²SCAN", "starting_structure": "a calculated one from the Alexandria database"}, "ground_state": {"method": "r²SCAN", "program": "our DFT code", "energy_above_hull_meV_per_atom": 77, "magnetic_order": "antiferromagnetic"}, "notes_on_the_results": {"notes": ["Within 1.5 eV of the Fermi level the density of states, per eV and atom and averaged over about 0.1 eV, is highest (1.73) at −0.95 eV. It stays above half of that from −2.23 to −0.28 eV, which reaches beyond those 1.5 eV. Within 1.5 eV of the Fermi level it is lowest (0.39) at +1.20 eV.", "The remaining notes are on the crystal's structure and ground state.", "In its magnetic order, a distortion strains the crystal by up to 0.3%, which is averaged out in the structure that is given."]}, "run_times": {"this_property": ["Our DFT code, r²SCAN single point with density of states (8 atoms, 9×9×9 k-mesh, 17×17×17 k-mesh for the density of states, spin-polarised): 78 s on 16 vCPUs (Intel Xeon)."]}}